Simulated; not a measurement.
{"formula": "KFe(SO4)2·H2O", "space_group": "P2_1/m", "property": "lattice thermal conductivity", "of": {"temperature_K": 300}, "method": {"name": "the phonons' Boltzmann equation with three-phonon, four-phonon and isotope scattering but none by spins, and wave-like tunnelling between branches, on forces from r²SCAN+U", "program": "The DFT code, phono3py 4.13 and FourPhonon 1.3, with our own scripts for the force constants", "known_error": "In our tests near 300 K, some in PBEsol, crystals that were too anharmonic for this method or had imaginary modes came out at 0.3 to 4 times the measured value."}, "notes": ["An element's sites are numbered in the order in which the structure lists them.", "Wavevectors q are in the reciprocal axes of the conventional cell.", "The remaining notes are on the crystal's structure and ground state.", "In our tests on oxides, the gap in r²SCAN with a U missed measured ones by 0.5 eV on average, and was about as often too wide as too narrow.", "r²SCAN+U can choose the wrong magnetic order, or give one to a crystal that really has none."], "caution": "Some of these results are doubtful; see the notes after them.", "structure": {"cell": {"a": 7.928, "b": 5.149, "c": 9.082, "beta": 102.76}, "sites": [["K", "2e", 0.0758, 0.25, 0.2151], ["Fe", "2e", 0.5892, 0.25, 0.2255], ["H", "4f", 0.3279, 0.596, 0.5001], ["S", "2e", 0.163, 0.25, 0.6553], ["S", "2e", 0.6567, 0.25, 0.8819], ["O", "2e", 0.2402, 0.25, 0.5226], ["O", "2e", 0.5604, 0.25, 0.0042], ["O", "2e", 0.6096, 0.25, 0.4542], ["O", "2e", 0.8426, 0.25, 0.9362], ["O", "2e", 0.9757, 0.25, 0.6216], ["O", "4f", 0.226, 0.0164, 0.7519], ["O", "4f", 0.3973, 0.5158, 0.2142]], "relaxed_in": "r²SCAN+U (U = 2.5 eV on Fe)", "starting_structure": "a measured one from the Crystallography Open Database"}, "values": {"conductivity_W_per_m_K": null}, "ground_state": {"method": "r²SCAN+U", "program": "dft", "energy_above_hull_meV_per_atom": 0, "magnetic_order": "antiferromagnetic"}, "notes_on_the_results": {"notes": ["The conductivity isn't settled, since the calculation gives its phonons a mean width of 26.1% of their frequencies, counting none as over 100%, which is too wide for the method, whose limit is 8%. That width may be the method's error, since the crystal has stiff bonds, with phonons up to 3586 cm⁻¹, and where such bonds swing, as in a molecular ion, this method can overstate four-phonon scattering. Without four-phonon scattering, whose calculated rates are unsure once they are so high, the mean width would be 5.1%. The fitted force constants give no imaginary phonon.", "The solution itself came to 1.11 W/(m K), as a mean over directions. That and the figures below may be far off, and count as no values. In our tests, crystals that were too anharmonic mostly came out at 0.4 to 0.9 times their measured conductivities, but CuI at 4 times. The force constants were fitted to the forces in 36 randomly displaced supercells, with Born charges found by perturbation theory with PBEsol+U, on the crystal as relaxed in that, with a U of 3.5 eV on Fe.", "By direction, the solution came to 0.84 W/(m K) along a, 1.67 along b and 0.74 along c, and its principal values are 0.64, 1.03 and 1.67. The lowest lies 31° from c.", "The forces are those of the antiferromagnetic state that was calculated, at 0 K. Its spins then have less symmetry than the crystal, so the fit averages the force constants over their domains, and misses the harmonic forces by 0.2%. Heat that the spins carry is left out, and so is their scattering of phonons. That scattering would lower the lattice's part, above all where the spins are disordered. In our test at 300 K, MnF₂, MnO and MnTe, and NiO and Fe₂O₃ with a U, came out at 0.7 to 1.4 times their measured conductivities, but Cr₂O₃ at 3.4 times.", "The heat capacity is 2.14 MJ/(m³ K). In displacements as large as classical thermal motion's, the cubic forces are 14% of the harmonic ones. The strongest bonds set that figure, which says little of a loosely held atom. Over all the modes, most of which carry little heat, the phonons' widths are on average 26.1% of their frequencies, and would be 5.1% without four-phonon scattering. Four-phonon collisions make 40% of the scattering of those that carry the heat.", "Half of the heat is carried by phonons below 50 cm⁻¹, and nine tenths below 263, in a spectrum that reaches 3586 and whose widest gap runs from 1580 to 3505. Half is carried by free paths of over 2.7 nm, in modes that hold 0.88% of the heat capacity. Half is carried by phonons that are faster than 2.3 km/s, and half by those that live longer than 1.2 ps. These medians follow whichever modes still carry the heat, so more scattering can raise them. Those figures are of the mean over directions. In the worst one, half of the heat is carried by modes that hold 0.16% of the heat capacity, and the carriers' velocities have a median component that way of 1.7 km/s, and their lifetimes a median of 2.6 ps. In the best, those are 2.6%, 1.6 km/s and 0.49 ps.", "By frequency, in steps of 50 cm⁻¹ from zero, the shares of the heat are 50, 26, 6, 5, 3, 4, 1, 0, 1 and 0%, with 5% above 500. By branch, counted from the lowest at each wavevector, the first 6 carry 22, 21, 15, 6, 3 and 3%, and the other 84 together 30%.", "These are the 8 modes with the largest shares of the heat on this mesh of 175 wavevectors, each with its number of equivalent wavevectors, its frequency, speed and lifetime, and their joint share: branch 1 at q = (0, 0, 1/5), ×2, 16 cm⁻¹, 2.5 km/s, 13 ps, 4.9%; branch 3 at q = (1/5, 0, 0), ×2, 36 cm⁻¹, 3.9 km/s, 3.8 ps, 4.4%; branch 3 at q = (0, 0, 1/5), ×2, 32 cm⁻¹, 4.3 km/s, 3.6 ps, 4.1%; branch 2 at q = (1/5, 0, 0), ×2, 24 cm⁻¹, 2.8 km/s, 6.1 ps, 3.5%; branch 2 at q = (0, 0, 1/5), ×2, 18 cm⁻¹, 2.6 km/s, 7.1 ps, 2.9%; branch 1 at q = (1/5, 1/7, −1/5), ×4, 34 cm⁻¹, 2.5 km/s, 3.5 ps, 2.7%; branch 1 at q = (1/5, 1/7, 0), ×4, 32 cm⁻¹, 2.5 km/s, 2.9 ps, 2.3%; branch 2 at q = (1/5, 0, −1/5), ×2, 21 cm⁻¹, 2.0 km/s, 8.1 ps, 2.3%. The modes nearest Γ also stand for the longer waves that the mesh misses, so their shares, and those of the lowest frequencies, depend on the mesh. The four-phonon rates are sampled at random, so the lifetime and share of a mode that is scattered mostly that way can be far off.", "It would be 38% higher without four-phonon scattering, the same with one isotope of each element, and the same by relaxation times, which treat every collision as resisting the flow. Tunnelling between modes gives 71% of it, or 0.78 W/(m K), which is left out of the shares of the heat above. Our own correction for the longest sound waves, which phono3py's mesh samples poorly, gives 5% of the conductivity. In grains of 100 nm, whose walls scatter every phonon, it is 1.09 W/(m K), or 98% as much. That includes 0.78 W/(m K) of tunnelling, which was calculated again with the walls' scattering added to the modes' widths. Of the heat in those grains, tunnelling aside, half is carried below 55 cm⁻¹ and nine tenths below 276, and the lowest three branches carry 55%. With tunnelling, the conductivity within such a grain is 0.81 W/(m K) along a, 1.66 along b and 0.71 along c. Tunnelling isn't calculated again for the mean values without four-phonon scattering and with one isotope of each element, but is held at 0.78 W/(m K).", "By the fitted force constants, the lowest optical mode at Γ is 48 cm⁻¹, with 77% of its kinetic energy on O (43% on O6 and 11% on O3); and the lowest mode of the waves that double the cell, at q = (1/2, 0, 1/2), is 32 cm⁻¹, moving the atoms mostly along b, with 57% of its kinetic energy on O (20% on O6), 19% on S (12% on S1) and 17% on Fe. Under 40 cm⁻¹ the fit can be off by tens of cm⁻¹, and can hide a weak instability. A mode can be low because its atoms are heavy, so these shares needn't show which atom is held most loosely.", "At 300 K its phonons are strongly damped. Heat then also shifts their frequencies, which is left out, and can change the value by a third or more. The widths and the four-phonon share may be too high, and the conductivity too low, since the crystal has stiff bonds, with phonons up to 3586 cm⁻¹, and where such bonds swing, as in a molecular ion, this method can overstate four-phonon scattering. Hydrogen's zero-point motion is large, and its effect on the force constants is left out. In our test, r²SCAN gave LiH 1.5 times its measured conductivity, and NaH 3 times a pressed pellet's.", "A separate calculation of its harmonic spectrum, by frozen waves, found no imaginary mode at its own wavevectors."]}, "run_times": {"this_property": ["Drawing of randomly displaced supercells: 5 s on 4 vCPUs (AMD EPYC).", "r²SCAN+U single point, 40 runs (spin-polarised): from 13 s (180 atoms, 1 k-point) to 6.8 min (300 atoms, 4 k-points) on 16 vCPUs, summing to 47 min.", "PBEsol+U single point, 2 runs (60 atoms, spin-polarised): 9 s (16 k-points) and 29 s (60 k-points) on 16 vCPUs (AMD EPYC).", "PBEsol+U relaxation (60 atoms, 16 k-points, spin-polarised, 9 steps): 40 s on 16 vCPUs (AMD EPYC).", "PBEsol+U single point with band energies, 2 runs (60 atoms, 60 k-points, spin-polarised): 66 s (bands at 69 k-points) and 67 s (bands at 38 k-points) on 16 vCPUs (AMD EPYC).", "PBEsol+U DFPT permittivity and Born charges with their ground state (60 atoms, 24 k-points, further k-points of its own for the field's response, spin-polarised): 2.3 min on 16 vCPUs (AMD EPYC).", "phono3py and FourPhonon, phonon Boltzmann transport with three-phonon scattering and randomly sampled four-phonon processes, after a fit of force constants to given forces (30 atoms, 175 three-phonon q-points): 8.1 min on 16 vCPUs (Intel Xeon).", "Together these used 16 vCPU-hours."]}}